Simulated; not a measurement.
{"formula": "Ba7CoV6O21Cl4", "space_group": "Cmcm", "property": "refractive index and optical absorption", "method": {"name": "r²SCAN+U by independent particles, moved to HSE06's gap, without excitons, local fields, phonons or spin–orbit coupling", "program": "dft", "known_error": "We have no test on magnets, and in our tests on 54 other crystals with direct gaps over 1.2 eV, it missed the refractive index measured below the gap by 3% on average."}, "notes": ["In a magnet one shift for all transitions is crude, and those within an ion's own shell, which colour many such crystals, are missing.", "The onsets share the error of HSE06's gap. In our tests on 44 magnetic insulators of 3d metals, HSE06 missed the measured gap, mostly an edge of absorption, by 0.7 eV on average, and was usually too wide.", "Coordinates of k are in the reciprocal axes of the conventional cell.", "The remaining notes are on the crystal's structure and ground state.", "In our tests on oxides, the gap in r²SCAN with a U missed measured ones by 0.5 eV on average, and was about as often too wide as too narrow.", "r²SCAN+U can choose the wrong magnetic order, or give one to a crystal that really has none."], "caution": "The crystal's structure or ground state is in some doubt; see the notes after the results.", "structure": {"cell": {"a": 16.756, "b": 10.601, "c": 14.803}, "sites": [["Ba", "4c", 0, 0.1377, 0.25], ["Ba", "8g", 0.1524, 0.6948, 0.25], ["Ba", "16h", 0.1459, 0.3087, 0.0381], ["Co", "4a", 0, 0, 0], ["V", "8f", 0, 0.492, 0.1375], ["V", "16h", 0.1711, 0.0035, 0.1316], ["O", "4c", 0, 0.5565, 0.25], ["O", "8f", 0, 0.3332, 0.1263], ["O", "8g", 0.1464, 0.98, 0.25], ["O", "16h", 0.085, 0.4552, 0.5914], ["O", "16h", 0.0885, 0.0737, 0.0852], ["O", "16h", 0.1942, 0.1378, 0.588], ["O", "16h", 0.2468, 0.1037, 0.1171], ["Cl", "8f", 0, 0.183, 0.6105], ["Cl", "8g", 0.1647, 0.3265, 0.25]], "relaxed_in": "r²SCAN+U (U = 2.3 eV on Co and 1 eV on V)", "starting_structure": "a calculated one from the Materials Project"}, "values": {"refractive_index_at_long_wavelengths": 1.96, "electronic_permittivity": 3.86, "refractive_index_at_589_nm": 2.01, "refractive_index_at_589_nm_by_polarisation": {"along a": 2.05, "along b": 2.04, "along c": 1.94}, "birefringence_at_long_wavelengths": 0.1, "birefringence_at_589_nm": 0.11, "abbe_number": 27, "onset_of_direct_absorption_at_1_per_μm_eV": 3.99, "onset_above_band_gap_eV": 0.05, "onset_of_direct_absorption_at_10_per_μm_eV": 4.91, "direct_absorption_at_589_nm_per_μm": 0, "efficiency_of_an_ideal_solar_cell_0.5_μm_thick_by_direct_absorption_percent": 0.0}, "ground_state": {"method": "r²SCAN+U", "program": "dft", "energy_above_hull_meV_per_atom": 0, "magnetic_order": "ferromagnetic", "kind_of_order_is_decided_in_this_method": false}, "notes_on_the_results": {"notes": ["Every transition is moved up by 0.86 eV, which makes the least direct gap 3.94 eV, as in HSE06. That is also its band gap.", "The transition across r²SCAN+U's least direct gap, at the zone-boundary point k = (0.5, 0.5, 0), is forbidden or nearly so: its Kane energy 2|p|²/m is under 0.01 eV. The first transition at that point whose mean Kane energy is 1 eV or more lies 1.03 eV higher.", "Some polarisation reaches 1 per μm at 3.97 eV, and at 4.23 eV all of them do, a spread of 0.26 eV. By axis, it is first reached at 4.05 eV along a, 4.23 eV along b and 3.97 eV along c.", "Up to 11 eV, the mean ε₂, smoothed by 0.1 eV, has peaks of 3.2 at 5.7 eV and 5.6 at 9.1 eV.", "The remaining notes are on the crystal's structure and ground state.", "The magnetic order is undecided, since the lowest states are too close to rank with confidence. The spins lie 7.4 Å or more apart and hardly couple, so they would be paramagnetic at all but the lowest temperatures.", "The gap depends on the order: in r²SCAN+U and on the same k-points, another state, with opposed spins and no net moment, has a gap that is 0.05 eV wider."]}, "run_times": {"this_property": ["HSE06 single point with band energies (78 atoms, 4 k-points, bands at 1 k-point, spin-polarised): 7.4 min on 32 vCPUs (Intel Xeon).", "r²SCAN+U single point with independent-particle optics (78 atoms, 32 k-points, 725 bands, k·p interpolation between the k-points, spin-polarised): 5.8 min on 16 vCPUs (AMD EPYC).", "r²SCAN+U single point with independent-particle optics (78 atoms, 32 k-points, 1 k-point for the optics, 270 empty bands, spin-polarised): 7.1 min on 16 vCPUs (AMD EPYC).", "Together these used 7.4 vCPU-hours."]}}